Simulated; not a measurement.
{"series": "cyclo[CH(O)CH2CH2CHCHCH2CH2CH]* + O* → cyclo[CCH(O)CH2CH2CHCHCH2CH2]* + OH*, on the clean faces of conductors", "what_changes": "the face", "about": "These values are gathered from the members' own records, and the series may have further members that aren't given here. A pair of members is compared in the methods that have both. The methods disagree on it if two put it in opposite orders, each by more than any stated margin, and it's otherwise too close to tell if one is within that margin. Signs are counted likewise. A percentage is null where the mean size is within the margin. Agreement between methods doesn't show that they're right.", "quantities": [{"quantity": "the reaction's energy, in eV", "methods_and_checks": ["Plane-wave PAW DFT. rev-vdW-DF2 made the structures and vibrations, from starts that learned potentials proposed, and r²SCAN+rVV10, optB88-vdW and RPBE are single points on those structures. optB88-vdW is close kin to rev-vdW-DF2, so their agreement shows little, and RPBE has no dispersion, so it binds large fragments too weakly. A star marks what is adsorbed. Each fragment is alone in its cell on a clean face, where a film that grows is crowded and rough. Energies are electronic, with no zero-point energy unless they say so. Against 9 binding energies of H, O and small molecules on Ru, Rh and Ir, derived from measurements, the mean absolute error was 0.33 eV (29% of the mean size) in rev-vdW-DF2, 0.49 (43%) in r²SCAN+rVV10, 0.33 (29%) in optB88-vdW and 0.29 (25%) in RPBE. In rev-vdW-DF2, all of them were too strong. RPBE's error is mostly that of NH₃ and two alkanes, which it binds too weakly or not at all. In rev-vdW-DF2, 7 differences between them of over 0.2 eV (0.61 on average) were 25% off, and 100% had the right sign. So rev-vdW-DF2 missed our pass mark (0.2 eV and 25%, with differences under 50% off and 85% right in sign). Trends between faces are barely tested. No measured case had a halogen, a precursor or a large ligand, or was on Mo or a compound."], "members": [{"member": "Ir(100)", "rev-vdW-DF2": -1.01, "r²SCAN+rVV10": -1.07, "optB88-vdW": -0.95, "RPBE": -0.91}, {"member": "Ir(111)", "rev-vdW-DF2": -0.27, "r²SCAN+rVV10": -0.35, "optB88-vdW": -0.16, "RPBE": -0.24}, {"member": "Rh(100)", "rev-vdW-DF2": -0.69, "r²SCAN+rVV10": -0.69, "optB88-vdW": -0.71, "RPBE": -0.75}], "agreement": {"margin": 0.05, "all methods but RPBE": {"on_each_member's_sign": {"agree": 3, "disagree": 0}, "on_each_pair's_order": {"agree": 3, "disagree": 0}}, "all methods": {"on_each_member's_sign": {"agree": 3, "disagree": 0}, "on_each_pair's_order": {"agree": 3, "disagree": 0}}, "r²SCAN+rVV10 against rev-vdW-DF2": {"on_each_member's_sign": {"agree": 3, "disagree": 0}, "on_each_pair's_order": {"agree": 3, "disagree": 0}, "mean_difference": -0.0467, "mean_absolute_difference_as_percent_of_the_mean_size": 7.1, "mean_absolute_difference_in_changes_between_members_as_percent_of_their_mean_size": 10.8}, "optB88-vdW against rev-vdW-DF2": {"on_each_member's_sign": {"agree": 3, "disagree": 0}, "on_each_pair's_order": {"agree": 3, "disagree": 0}, "mean_difference": 0.05, "mean_absolute_difference_as_percent_of_the_mean_size": 9.6, "mean_absolute_difference_in_changes_between_members_as_percent_of_their_mean_size": 17.6}, "RPBE against rev-vdW-DF2": {"on_each_member's_sign": {"agree": 3, "disagree": 0}, "on_each_pair's_order": {"agree": 3, "disagree": 0}, "mean_difference": 0.0233, "mean_absolute_difference_as_percent_of_the_mean_size": 9.6, "mean_absolute_difference_in_changes_between_members_as_percent_of_their_mean_size": 21.6}}}, {"quantity": "the barrier, as the rise from the reactants to the highest of them, the top and the products, in eV", "methods_and_checks": ["Plane-wave PAW DFT. rev-vdW-DF2 made the structures and vibrations, from starts that learned potentials proposed, and r²SCAN+rVV10, optB88-vdW and RPBE are single points on those structures. optB88-vdW is close kin to rev-vdW-DF2, so their agreement shows little, and RPBE has no dispersion, so it binds large fragments too weakly. A star marks what is adsorbed. Each fragment is alone in its cell on a clean face, where a film that grows is crowded and rough. Energies are electronic, with no zero-point energy unless they say so. Against 15 barriers of small molecules on Ru, Rh, Ir and NiAl, derived from measurements (three are those of functionals that match molecular beams, one of them RPBE), the mean absolute error was 0.41 eV (46% of the mean size) in rev-vdW-DF2, 0.50 (55%) in r²SCAN+rVV10, 0.35 (39%) in optB88-vdW and 0.16 (18%) in RPBE. On average rev-vdW-DF2 put the 7 from the gas 0.56 eV (77%) too low, the 5 splittings on the surface 0.29 eV (31%) too low and the 3 recombinations 0.28 eV (22%) too high. In rev-vdW-DF2, 29 differences between them of over 0.2 eV (0.87 on average) were 58% off, and 86% had the right sign. So rev-vdW-DF2 missed our pass mark (0.2 eV and 25%, with differences under 50% off and 85% right in sign). RPBE met it. Trends between faces are barely tested. No measured case had a halogen, a precursor or a large ligand, or was on Mo or a silicide."], "members": [{"member": "Ir(100)", "rev-vdW-DF2": 0.7, "r²SCAN+rVV10": 0.87, "optB88-vdW": 0.67, "RPBE": 0.66}, {"member": "Ir(111)", "rev-vdW-DF2": 1.06, "r²SCAN+rVV10": 1.21, "optB88-vdW": 1.04, "RPBE": 0.96}, {"member": "Rh(100)", "rev-vdW-DF2": 0.84, "r²SCAN+rVV10": 0.98, "optB88-vdW": 0.83, "RPBE": 0.83}], "agreement": {"margin": 0.05, "all methods but RPBE": {"on_each_member's_sign": {"agree": 3, "disagree": 0}, "on_each_pair's_order": {"agree": 3, "disagree": 0}}, "all methods": {"on_each_member's_sign": {"agree": 3, "disagree": 0}, "on_each_pair's_order": {"agree": 3, "disagree": 0}}, "r²SCAN+rVV10 against rev-vdW-DF2": {"on_each_member's_sign": {"agree": 3, "disagree": 0}, "on_each_pair's_order": {"agree": 3, "disagree": 0}, "mean_difference": 0.153, "mean_absolute_difference_as_percent_of_the_mean_size": 17.7, "mean_absolute_difference_in_changes_between_members_as_percent_of_their_mean_size": 8.3}, "optB88-vdW against rev-vdW-DF2": {"on_each_member's_sign": {"agree": 3, "disagree": 0}, "on_each_pair's_order": {"agree": 3, "disagree": 0}, "mean_difference": -0.02, "mean_absolute_difference_as_percent_of_the_mean_size": 2.3, "mean_absolute_difference_in_changes_between_members_as_percent_of_their_mean_size": 5.6}, "RPBE against rev-vdW-DF2": {"on_each_member's_sign": {"agree": 3, "disagree": 0}, "on_each_pair's_order": {"agree": 3, "disagree": 0}, "mean_difference": -0.05, "mean_absolute_difference_as_percent_of_the_mean_size": 5.8, "mean_absolute_difference_in_changes_between_members_as_percent_of_their_mean_size": 25.0}}}]}